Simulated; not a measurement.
{"formula": "TaNi2Te2", "space_group": "Pnma", "property": "electric field gradients and quadrupole couplings", "method": {"name": "r²SCAN+rVV10", "program": "our DFT code", "known_error": "In our tests on 74 crystals, 83 quadrupole couplings of various elements lay typically 10% from the measured ones, and within 25% four times in five, though small ones can be far off."}, "notes": ["The gradients are for atoms at rest. Vzz is the tensor's principal value of largest size. A coupling is the size of eQVzz/h, for the isotope's tabulated quadrupole moment Q (Stone, IAEA, INDC(NDS)-0833, 2021). A site's number counts its element's sites in the structure's order.", "Spin–orbit coupling is left out, which can move the gradients at and beside Ta and Te. In our tests it moved some heavy elements' by next to nothing, and Bi's in Bi₂Se₃ by over half."], "caution": "Some of these results are doubtful; see the notes after them.", "structure": {"cell": {"a": 6.403, "b": 3.565, "c": 17.32}, "sites": [["Ni", "4c", 0.0997, 0.25, 0.1851], ["Ni", "4c", 0.2098, 0.25, 0.3166], ["Ta", "4c", 0.0963, 0.25, 0.7239], ["Te", "4c", 0.0928, 0.25, 0.8917], ["Te", "4c", 0.4034, 0.25, 0.0938]], "relaxed_in": "r²SCAN+rVV10", "starting_structure": "a measured one from the Crystallography Open Database"}, "values": {"sites": {"Ni1": {"Vzz_1e21_V_per_m2": -2.9, "asymmetry": 0.89, "Vzz_axis": "at 28° to its shortest bond (to Ni)", "isotope": "61Ni", "quadrupole_coupling_size_MHz": 11.4, "highest_NQR_line_MHz": 6.39}, "Ni2": {"Vzz_1e21_V_per_m2": -2.84, "asymmetry": 0.83, "Vzz_axis": "at 29° to its shortest bond (to Ni)", "isotope": "61Ni", "quadrupole_coupling_size_MHz": 11.1, "highest_NQR_line_MHz": 6.17}, "Ta": {"Vzz_1e21_V_per_m2": -9.11, "asymmetry": 0.82, "isotope": "181Ta", "quadrupole_coupling_size_MHz": 699, "highest_NQR_line_MHz": 139}, "Te1": {"Vzz_1e21_V_per_m2": -13.5, "asymmetry": 0.61}, "Te2": {"Vzz_1e21_V_per_m2": 14.8, "asymmetry": 0.42}}}, "ground_state": {"method": "r²SCAN+rVV10", "program": "our DFT code", "energy_above_hull_meV_per_atom": 3, "magnetic_order": "none"}, "notes_on_the_results": {"notes": ["By Löwdin's projections, Ni1's d orbitals hold 8.85 electrons, and dxy + dx²−y² − (dxz + dyz)/2 − dz² is −0.06, with z along the axis of Vzz; Ni2's d orbitals hold 8.85 electrons, and dxy + dx²−y² − (dxz + dyz)/2 − dz² is −0.05, with z along the axis of Vzz. These counts move charge from anions to cations, so they compare only between sites with like neighbours, and to about 0.03 electron. A positive imbalance makes Vzz more positive, but uneven p orbitals, which aren't counted, often outweigh it.", "The gradient at Ni1 and Ni2 is less sure than the known error says. In our repeats of gradients over 0.3 × 10²¹ V/m² that passed our other checks, our DFT code's and VASP's sizes differed by over a quarter at 17 of 48 sites of Ni and 12 of 44 of Ir, against 4% of all others.", "At Ta, Te1 and Te2, a coarser mesh of k-points may change the gradient by up to a quarter, or by 0.04 × 10²¹ V/m² where it is small.", "Where the asymmetry is near 1, Vzz's sign and axis say little."]}, "run_times": {"this_property": ["Our DFT code, r²SCAN+rVV10 single point with electric field gradients, 2 runs (20 atoms): 24 s (224 k-points) and 44 s (480 k-points) on 16 vCPUs (AMD EPYC).", "Our DFT code, r²SCAN+rVV10 single point (20 atoms, 224 k-points): 40 s on 16 vCPUs (AMD EPYC).", "Together these used 29 vCPU-minutes."]}}